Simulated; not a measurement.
{"reaction": "SeH(OMe) → SeH2 + HCHO", "what": "β-Hydride elimination from OMe in hydrido(methoxo)selenium, in the gas", "ligands": {"OMe": "methoxo"}, "about": "Each species is calculated as one uncharged molecule in vacuum, in its lowest form found, whatever its form in a real solid, liquid or vapour. Molecules are chosen to fill series, and some have never been made.", "series": ["β-Hydride elimination from OMe in MH(OMe), in the gas", "β-Hydride elimination from X in SeHX, in the gas"], "method": {"program": "The DFT code, in Gaussian basis sets, with all electrons and scalar relativity (X2C).", "structures": "Shapes, conformers and spins were searched with the learned potential OrbMol-v2. The lowest few of each spin were then relaxed in PBE0-D3(BJ), which also gave the harmonic vibrations. That used x2c-TZVPPall on C and H, and the energies' basis on other atoms.", "energies": "Single points on those structures, each with a search for lower electronic states, in x2c-TZVPPall (quadruple zeta from K on) with added diffuse functions, and with no counterpoise correction. Open shells are unrestricted, and so is a singlet where that lowers it. Each species has the spin that is lowest in ωB97M-V, which is the main method. ωB97M(2) is a double hybrid.", "CCSD(T)": "On restricted Hartree–Fock orbitals, in x2c-TZVPPall, plus MP2's change on going to x2c-QZVPPall with added diffuse functions. Hf to Hg instead have cc-pwCVTZ-PP and cc-pwCVQZ-PP, with core potentials. The valence is correlated, with any shells just under it, and the rest is frozen. It isn't extrapolated to a complete basis.", "thermal_terms": "An ideal gas at 1 bar, of rigid rotors with PBE0-D3(BJ)'s unscaled harmonic vibrations. The entropy of modes under about 100 cm⁻¹ is damped by Grimme's formula. Only one conformer counts, so entropies and free energies of floppy molecules are rough. All the methods share these terms, and the spin–orbit shift.", "charges_and_bond_orders": "Intrinsic charges and spin populations come from the DFT code's own form of intrinsic atomic orbitals, and bond orders are Wiberg–Mayer indices in similar orbitals.", "spin_orbit_coupling": "Only degenerate radicals' first-order lowering is counted, from their PBE0 orbitals, or for a free atom from the DFT code's built-in PBE atom."}, "check_against_measurements": "This kind of step is unchecked, as the check had no such case. On 16 measured enthalpies of reductive elimination (of H2, CH4, SiH4 or a halogen, mostly from groups 13 and 14), ωB97M-V is off by a mean of 11 kJ/mol (3.7%), and passes the marks that were set beforehand.", "check_of_the_search": "Of 139 random reactions that were searched again, with 2.5 times the effort and other random starts, 0 of 263 species and 2 of 32 saddles came out over 4 kJ/mol lower. The largest fall in a barrier was 41 kJ/mol (13%). The reaction enthalpies moved by a mean of 0.1 kJ/mol (0.04%). That leaves out 1 whose repeat hadn't ended.", "products_less_reactants": {"enthalpy_at_298_K_kJ_per_mol": {"ωB97M-V": -18.3, "PBE0-D3(BJ)": -9.7, "r²SCAN-D4": -13.2, "ωB97M(2)": -18.8, "CCSD(T)": -25.2}, "agreement": "The 5 values agree on its sign. They span 15 kJ/mol, or 84% of ωB97M-V's.", "its_parts_kJ_per_mol": {"ωB97M-V electronic energy": 0.2, "spin–orbit shift": 0.0, "PBE0-D3(BJ) zero-point energy": -23.8, "heating to 298 K": 5.3}, "PBE0-D3(BJ)_entropy_at_298_K_J_per_mol_K": 138, "ωB97M-V_Gibbs_energy_at_1_bar_kJ_per_mol": {"298 K": -60, "500 K": -88, "700 K": -115}, "D3(BJ)_dispersion's_part_of_PBE0's_value_kJ_per_mol": 5.0}, "barrier": {"path": "One step, in the reactant's spin, in which a hydrogen moves from the ligand's β carbon to the centre, through a four-membered ring. No other mechanism was searched, and one may be faster.", "search": "It's the lowest found in 16 tries with the learned potential OrbMol-v2, refined in ωB97M-V. It was followed downhill to both sides in ωB97M-V too.", "check_against_measurements": "This reaction counts as unchecked, as the check had too few cases like it. A check on 9 measured activation energies (of β-hydride elimination from alkyls of B, Al and Ga, and of the decay of SiH4, Si2H6 and GeH4) missed its marks, as only 5 gave a saddle in PBE0. With ωB97M-V added for such saddles, 9 of the same cases give one, and ωB97M-V is off by a mean of 10 kJ/mol (6.3%), and most on Si2H6, whose saddle lies under its products. Its changes between like molecules are 83% off, and too few are clear for a verdict.", "notes": ["PBE0-D3(BJ) gave no saddle here that could be followed down to both sides, so for this barrier the structures and vibrations of the saddle and the reactants are ωB97M-V's."], "from_the_separate_reactants_to_the_saddle_without_tunnelling": {"enthalpy_at_298_K_kJ_per_mol": {"ωB97M-V": 267.8, "PBE0-D3(BJ)": 244.7, "r²SCAN-D4": 225.4, "ωB97M(2)": 266.5, "CCSD(T)": 245.6}, "agreement": "The 5 values agree on its sign. They span 42 kJ/mol, or 16% of ωB97M-V's.", "its_parts_kJ_per_mol": {"ωB97M-V electronic energy": 286.2, "spin–orbit shift": 0.0, "ωB97M-V zero-point energy": -17.1, "heating to 298 K": -1.3}, "ωB97M-V_entropy_at_298_K_J_per_mol_K": -14, "ωB97M-V_Gibbs_energy_at_1_bar_kJ_per_mol": {"298 K": 272, "500 K": 275, "700 K": 278}, "D3(BJ)_dispersion's_part_of_PBE0's_value_kJ_per_mol": 0.1}, "saddle_in_ωB97M-V_with_PBE0's_charges_and_orders": {"imaginary_wavenumber_cm⁻¹": 1228, "breaking": [{"bond": "C–H", "length_Å": 1.283, "order": 0.56}, {"bond": "Se–O", "length_Å": 2.308, "order": 0.59}], "forming": [{"bond": "Se–H", "length_Å": 1.881, "order": 0.4}], "moving_hydrogen's_intrinsic_charge_e": 0.15, "centre's_intrinsic_charge_e": 0.08, "atoms_Å": "Se 0.000 0.000 0.000; H -0.816 -0.017 1.265; C 1.350 -0.242 -2.200; O 1.306 0.933 -1.659; H 0.663 -1.014 -1.439; H 2.305 -0.780 -2.140; H 0.773 -0.386 -3.122"}}, "rates": {"method": "Transition-state theory for this one path, with no tunnelling or recrossing. It's capped where the step or its reverse would outrun the collisions of hard spheres 5 Å across. It's the forward rate alone, in the high-pressure limit, so a small molecule at a reactor's pressure can be far slower, and a surface far faster. The rates aren't checked against measurements, and an error of 10 kJ/mol changes one 8-fold at 300 °C. The methods share their entropies, whose error can be tenfold too, and isn't in the spread.", "200 °C": {"log10_of_the_rate_per_s": {"ωB97M-V": -17.3, "PBE0-D3(BJ)": -14.7, "r²SCAN-D4": -12.6, "ωB97M(2)": -17.2, "CCSD(T)": -14.8}, "spread_across_methods_in_powers_of_ten": 4.7, "in_ωB97M-V": {"set_by": "the saddle", "ΔH_kJ_per_mol": 267, "log10_of_the_prefactor_of_exp(−ΔH/RT)_per_s": 12.2}}, "300 °C": {"log10_of_the_rate_per_s": {"ωB97M-V": -12.1, "PBE0-D3(BJ)": -10.0, "r²SCAN-D4": -8.2, "ωB97M(2)": -11.9, "CCSD(T)": -10.0}, "spread_across_methods_in_powers_of_ten": 3.9, "in_ωB97M-V": {"set_by": "the saddle", "ΔH_kJ_per_mol": 267, "log10_of_the_prefactor_of_exp(−ΔH/RT)_per_s": 12.3}}, "400 °C": {"log10_of_the_rate_per_s": {"ωB97M-V": -8.4, "PBE0-D3(BJ)": -6.6, "r²SCAN-D4": -5.1, "ωB97M(2)": -8.3, "CCSD(T)": -6.6}, "spread_across_methods_in_powers_of_ten": 3.3, "in_ωB97M-V": {"set_by": "the saddle", "ΔH_kJ_per_mol": 267, "log10_of_the_prefactor_of_exp(−ΔH/RT)_per_s": 12.4}}}, "species": [{"species": "SeH(OMe)", "name": "hydrido(methoxo)selenium", "formula": "CH4OSe", "spin": "singlet", "starts_relaxed": {"by the learned potential": 32, "by DFT, until clearly higher": 3}, "in_PBE0-D3(BJ)": {"bonds_to_the_centre": [{"ligand": "H", "count": 1, "distances_Å": {"Se–H": 1.477}, "bond_order": 0.96, "relaxed_force_constant_N_per_m": 323, "ligand's_intrinsic_charge_e": 0.06}, {"ligand": "OMe", "count": 1, "distances_Å": {"Se–O": 1.793}, "bond_order": 0.89, "relaxed_force_constant_N_per_m": 348, "ligand's_intrinsic_charge_e": -0.33}], "angles_degrees": {"H–Se–O": [97]}, "centre's_charge_e": {"intrinsic": 0.27, "Bader": 0.59}, "dipole_moment_D": 1.39, "highest_filled_level_eV": -6.79, "orbital_gap_eV": 5.56, "zero_point_energy_kJ_per_mol": 129.5, "entropy_at_298_K_J_per_mol_K": 299, "strongest_harmonic_infrared_bands_[cm⁻¹,km/mol]": [[625, 32], [1077, 94], [2355, 33], [3017, 49], [3088, 33]], "atoms_Å": "Se 0.000 0.000 0.000; H -1.099 -0.831 0.532; C -0.287 -1.133 -2.443; O -0.571 0.037 -1.699; H -0.846 -1.994 -2.062; H 0.780 -1.370 -2.435; H -0.605 -0.926 -3.466"}}, {"species": "SeH2", "name": "selenium dihydride", "formula": "H2Se", "spin": "singlet", "starts_relaxed": {"by the learned potential": 8, "by DFT, until clearly higher": 3}, "in_PBE0-D3(BJ)": {"bonds_to_the_centre": [{"ligand": "H", "count": 2, "distances_Å": {"Se–H": 1.464}, "bond_order": 0.99, "relaxed_force_constant_N_per_m": 351, "ligand's_intrinsic_charge_e": 0.09}], "angles_degrees": {"H–Se–H": [91]}, "centre's_charge_e": {"intrinsic": -0.17, "Bader": 0.18}, "dipole_moment_D": 0.64, "highest_filled_level_eV": -7.11, "orbital_gap_eV": 6.62, "zero_point_energy_kJ_per_mol": 35.6, "entropy_at_298_K_J_per_mol_K": 219, "strongest_harmonic_infrared_bands_[cm⁻¹,km/mol]": [[1059, 2], [2441, 8], [2455, 7]], "atoms_Å": "Se 0.000 0.000 0.000; H -1.178 -0.353 -0.796; H -0.634 1.249 0.429"}}, {"species": "HCHO", "name": "formaldehyde", "formula": "CH2O", "smiles": "C=O", "spin": "singlet"}], "run_times": ["search over shapes, conformers and spins, with the learned potential OrbMol-v2, 3 runs (3 to 7 atoms): 10 to 38 s each on 4 vCPUs (AMD EPYC, Intel Xeon).", "PBE0-D3(BJ) relaxations and vibrations, in the DFT code, 3 runs (3 to 7 atoms): 8 to 131 s each on 4 vCPUs (AMD EPYC).", "single points in four functionals, with PBE0's charges and bond orders, in the DFT code, 5 runs (3 to 7 atoms): 9 to 110 s each on 4 vCPUs (AMD EPYC).", "CCSD(T) in a triple-zeta basis, and MP2 in a quadruple-zeta one, in the DFT code, 3 runs (7 atoms): 18 to 26 s each on 8 vCPUs (AMD EPYC).", "CCSD(T) in a triple-zeta basis, and MP2 in a quadruple-zeta one, in the DFT code, 2 runs (3 to 4 atoms): 4 s each on 4 vCPUs (AMD EPYC).", "search for the saddle point, with the learned potential OrbMol-v2 (7 atoms): 62 s on 4 vCPUs (AMD EPYC).", "PBE0-D3(BJ) saddle search and vibrations, in the DFT code (7 atoms): 832 s on 4 vCPUs (AMD EPYC).", "ωB97M-V saddle search, relaxations and vibrations, in the DFT code (7 atoms): 592 s on 4 vCPUs (AMD EPYC)."]}